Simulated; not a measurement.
{"formula": "HfZrTi2P2", "space_group": "I4mm", "property": "orbital make-up of the electronic states", "method": {"name": "r²SCAN, with Löwdin's projections of the states", "program": "our DFT code", "known_error": "In our tests on 61 crystals, our DFT code and VASP agreed within 0.05 eV on a centre and 1 point on a share nine times in ten, but another choice of orbitals often changes a share by 10 to 60% of itself, and typically moves a centre by 0.1 eV, or by 0.3 for an early metal's d and 0.7 for a metal's p."}, "notes": ["Our DFT code projects the states on free atoms' orbitals, made orthogonal by Löwdin's method, and our own script averages over energy, so counts and shares are approximate.", "A shell's centre is the mean energy of the middle 80% of its filled states, over all its element's atoms, and its marks are the means around their 10% and 90% points. Its count includes its share of the bonds, so a formally empty shell has one too.", "Energies are from the Fermi level, and states are counted down to −17 eV. A shell may have gaps between its marks, so its centre is a mean and needn't be a level. Weight in a distant band can pull a mark far out, and the centre too.", "Densities of states are of both spins, and are converged to about 5%, except beside narrow peaks and in dips. Those at the Fermi level are averaged over about 0.1 eV, so beside a steep edge they take in its tail.", "The rest of the states lies in shells that aren't named, such as most elements' outer s, or in no orbital, as between the atoms. Most metals' empty p shells aren't projected on, so their neighbours' counts and shares take in part of that weight.", "These states are calculated without spin–orbit coupling, which would split Hf 5d."], "structure": {"cell": {"a": 3.678, "c": 14.412}, "sites": [["Hf", "2a", 0, 0, 0], ["Zr", "2a", 0, 0, 0.3582], ["Ti", "4b", 0, 0.5, 0.1783], ["P", "2a", 0, 0, 0.5494], ["P", "2a", 0, 0, 0.8077]], "relaxed_in": "r²SCAN", "starting_structure": "a calculated one, made by putting other elements into a structure from the Materials Project or the Crystallography Open Database and relaxing it with the learned potential PET-OMat"}, "values": {"filled_shells": {"Hf 5d": {"electrons_per_atom": 3.2, "centre_eV": -2.66, "lower_mark_eV": null, "upper_mark_eV": -0.6}, "Zr 4d": {"electrons_per_atom": 3.2, "centre_eV": -2.52, "lower_mark_eV": -7.0, "upper_mark_eV": -0.6}, "Ti 3d": {"electrons_per_atom": 3.1, "centre_eV": -1.61, "lower_mark_eV": -5.0, "upper_mark_eV": -0.3}, "P 3p": {"electrons_per_atom": 3.8, "centre_eV": -4.46, "lower_mark_eV": -6.0, "upper_mark_eV": -3.0}}, "states_at_the_fermi_level_per_eV_per_atom": 0.42, "mean_states_per_eV_per_atom_in_ranges_from_the_fermi_level": {"−1.5 to 0 eV": 0.8, "−0.3 to 0 eV": 0.54, "0 to 0.3 eV": 0.38, "0 to 1.5 eV": 0.55}, "shares_at_the_fermi_level_percent": {"Ti 3d": 62, "Zr 4d": 15, "Hf 5d": 13, "P 3p": 4, "the rest": 7}, "states_at_the_fermi_level_per_eV_per_atom_of_its_element": {"Hf 5d": 0.33, "Zr 4d": 0.37, "Ti 3d": 0.79, "P 3p": 0.048}}, "ground_state": {"method": "r²SCAN", "program": "our DFT code", "energy_above_hull_meV_per_atom": 9, "magnetic_order": "none"}, "notes_on_the_results": {"notes": ["Part of Hf 5d lies far down, among the s bands, which pull its lower mark down to −7.7 eV, so that isn't given as a value.", "Within 1.5 eV of the Fermi level the density of states, per eV and atom and averaged over about 0.1 eV, is highest (1.10) at −0.95 eV. It stays above half of that from −1.93 to −0.18 eV, which reaches beyond those 1.5 eV. Within 1.5 eV of the Fermi level it is lowest (0.38) at +0.20 eV."]}, "run_times": {"this_property": ["Our DFT code, r²SCAN single point with density of states (6 atoms, 10×10×10 k-mesh, 18×18×18 k-mesh for the density of states): 31 s on 16 vCPUs (AMD EPYC)."]}}